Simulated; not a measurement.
{"subject": "Diffusion of P as an interstitial, or on a site beside an interstitial Ge atom, at charge +1, along the Σ3 (111)[1-10] symmetric tilt boundary of Ge (diamond)", "series": ["Interstitials diffusing along the Σ3 (111)[1-10] symmetric tilt boundary of Ge (diamond), in which the moving element or its charge changes", "Diffusion of P as an interstitial, or on a site beside an interstitial Ge atom, at charge +1, along grain boundaries of Ge (diamond), in which the boundary changes"], "method": "Plane-wave PAW r²SCAN, at a cutoff of 360 eV, with no spin–orbit coupling, zero-point energy, tunnelling or entropy. The periodic cell has 168 sites and one defect, 10.6 Å from its images. Its size is fixed, as are the atoms at its second boundary, 19.7 Å away. The perfect crystal's cell has 216 sites, and meshes that are about as dense. A learned potential proposed the defect's forms and the hops between them, some of several atoms at once, within about 4.5 Å of the boundary. An optimiser of ours then relaxed on r²SCAN's forces the forms that might be lowest, and the forms and saddles of the lowest routes, aiming at 0.03 eV/Å, on 6 k-points and with a Gaussian smearing of 0.01 eV. Those runs had no spin. For some lesser hop it found only a path that stays under the route's top, and no saddle. Hops in which atoms pass from site to site in a ring round the cell were left out. Each relaxed hop was traced from end to end, in steps that move no atom by more than about 0.7 Å, so a short one may have no points but its ends and its top. No frequencies were calculated. Each energy is a single point on 6 k-points, with a search for lower electronic states, extrapolated from a smearing of 0.01 eV. In the hybrids that search is the program's lighter one. The other methods are such single points on r²SCAN's deciding structures, on 6 k-points, scaled to their own volume of Ge: HSE06 (300 eV, lengths × 1.0015), DD-PBE0 (300 eV, lengths × 1.0113) and PBEsol (300 eV, lengths × 0.9995). Lengths, charges and moments are r²SCAN's. DD-PBE0 is a dielectric-dependent hybrid, whose share of exact exchange, 0.057, is one over r²SCAN's electronic permittivity of the host. The cell's charge is fixed, on a uniform background, with no correction for its images. Levels are means over the k-points, counted from the perfect crystal's valence edge. One with little share near the defect is the host's. The cell's charge bends the bands, and so shifts them by tenths of an eV or more. A route is a chain of hops that carries P on without end, at least partly along the named direction, and its migration barrier is its highest point over that defect's lowest form. A guest and its vacancy or extra atom travel together, within about half the cell's width, so routes on which they part are left out. Each migration barrier counts from the lowest state in its own cell, so where the boundary binds the mover it can have a higher one than the crystal and still carry more.", "known_errors": "In random cases with a gap, a second search, twice as hard and on another potential, changed the easiest direction's value by 0.14 eV on average (10% of the mean value), and by over 0.1 eV in 2 of 12, and the other direction's by 0.05 eV on average (3% of the mean value), and by over 0.1 eV in 1 of 10. In tests, mostly of metals' grain boundaries, a new search in a cell of about twice the area changed the easiest direction's value by 0.15 eV on average (8% of the mean value), and by over 0.1 eV in 7 of 12, and the other direction's by 0.13 eV on average (6% of the mean value), and by over 0.1 eV in 3 of 11. One ordered boundary or interface at 0 K isn't a real one, which is more disordered and has many routes.", "lab_check": "Too few measurements could be compared to pass or fail our migration barriers in semiconductors. The mean error of r²SCAN was 1.39 eV for 5 activation energies of guests in polycrystalline Si, two of them of one guest (51% of their size, with 4 of ours too low). A dopant's measured one includes the cost of forming the defect that carries it, which a migration barrier doesn't. Counted instead from the dopant on its site, as we did only afterwards, As's two values are 30 and 33% too low.", "clean_boundary": {"method": "r²SCAN", "crystal": "diamond", "sigma": 3, "disorientation_deg": 60.0, "energy_J_m2": 0.034, "excess_volume_A": 0.01, "roomiest_hole_radius_A": 2.63, "roomiest_hole_radius_in_the_bulk_A": 2.46, "repeat_in_coincidence_cells": 1, "found_by": "A search of 1,536 trials on interatomic potentials, ranked by the learned PET-MAD, varied the grains' slide, the boundary's number of atoms and its repeat, at the crystal's composition. r²SCAN relaxed the lowest candidates, and this is the lowest of those that ended soundly, or the simplest that ties with it."}, "gap_of_the_perfect_crystal_eV": {"r²SCAN": 0.35, "HSE06": 0.7, "DD-PBE0": 0.0, "PBEsol": 0.0}, "doubts": ["Some of these results are doubtful; see the notes after them."], "in_the_perfect_crystal": [{"defect": "P as an interstitial, or on a site beside an interstitial Ge atom", "searched": {"PET-MAD": {"starts": 124, "forms": 23, "paths": 361}, "r²SCAN": {"forms": 13, "paths": 7}}, "forms": [{"form": "A", "P": {"neighbours_A": {"Ge": [2.21, 2.34, 2.34]}, "next_atom_beyond_those_A": 2.98, "Voronoi_volume_A3": 20.3, "from_the_nearest_Ge_site_A": 1.51, "Bader_charge_e": -0.67}, "host_atoms_well_off_their_sites": 1, "levels": {"r²SCAN": {"highest_filled": {"eV": -0.22, "share_near_the_defect": 0.02}, "lowest_empty": {"eV": 0.36, "share_near_the_defect": 0.48}}, "HSE06": {"highest_filled": {"eV": -0.22, "share_near_the_defect": 0.02}, "lowest_empty": {"eV": 0.66, "share_near_the_defect": 0.47}}}, "over_the_lowest_form_eV": {"r²SCAN": 0.0}}], "main_hops": [{"hop": 1, "between_forms": ["A", "A"], "atoms_that_move_A": [["P", 3.62], ["Ge", 0.86]], "P_at_the_top": {"neighbours_A": {"Ge": [2.29, 2.31, 2.46]}, "next_atom_beyond_those_A": 2.8, "Voronoi_volume_A3": 21.7, "Bader_charge_e": -0.64}, "levels": {"r²SCAN": {"highest_filled": {"eV": -0.22, "share_near_the_defect": 0.05}, "lowest_empty": {"eV": 0.14, "share_near_the_defect": 0.51}}, "HSE06": {"highest_filled": {"eV": -0.21, "share_near_the_defect": 0.05}, "lowest_empty": {"eV": 0.43, "share_near_the_defect": 0.51}}}, "top_over_its_two_ends_eV": {"r²SCAN": [0.38, 0.38]}, "top_over_the_lowest_form_eV": {"r²SCAN": 0.38}}], "lowest_route_in_any_direction": {"hops_in_a_repeat": 6, "repeat_A": 12.03, "highest_hop": 1, "migration_barrier_eV": {"r²SCAN": 0.38, "HSE06": 0.38, "DD-PBE0": 0.3, "PBEsol": 0.23}}}], "structures": {"of": "P as an interstitial, or on a site beside an interstitial Ge atom, at the boundary, relaxed in r²SCAN", "cell_A": [[10.035, -3.4762, 0.0], [8.028, 6.9525, 0.0], [0.0, 0.0, 39.3496]], "boundary_at_z_A": 19.67, "symbols": "Ge Ge Ge Ge Ge Ge Ge Ge Ge Ge Ge Ge Ge Ge Ge Ge Ge Ge Ge Ge Ge Ge Ge Ge Ge Ge Ge Ge Ge Ge Ge Ge Ge Ge Ge Ge Ge Ge Ge Ge Ge Ge Ge Ge Ge Ge Ge Ge Ge Ge Ge Ge Ge Ge Ge Ge Ge Ge Ge Ge Ge Ge Ge Ge Ge Ge Ge Ge Ge Ge Ge Ge Ge Ge Ge Ge Ge Ge Ge Ge Ge Ge Ge Ge Ge Ge Ge Ge Ge Ge Ge Ge Ge Ge Ge Ge Ge Ge Ge Ge Ge Ge Ge Ge Ge Ge Ge Ge Ge Ge Ge Ge Ge Ge Ge Ge Ge Ge Ge Ge Ge Ge Ge Ge Ge Ge Ge Ge Ge Ge Ge Ge Ge Ge Ge Ge Ge Ge Ge Ge Ge Ge Ge Ge Ge Ge Ge Ge Ge Ge Ge Ge Ge Ge Ge Ge Ge Ge Ge Ge Ge Ge Ge Ge Ge Ge Ge Ge P", "lowest_form_A": [[2.01, 0.0, 1.24], [2.01, 0.0, 38.11], [6.02, -0.0, 1.24], [6.02, -0.0, 38.11], [8.03, 3.48, 1.24], [8.03, 3.48, 38.11], [10.04, -0.0, 1.24], [10.04, -0.0, 38.11], [12.04, 3.48, 1.24], [12.04, 3.48, 38.11], [14.05, 0.0, 1.24], [14.05, 0.0, 38.11], [16.06, 3.48, 1.24], [16.06, 3.48, 38.11], [2.01, 2.32, 2.06], [2.01, 2.31, 4.51], [4.01, 1.15, 5.32], [4.01, 1.14, 7.78], [2.01, -0.02, 8.6], [2.01, -0.03, 11.06], [2.0, 2.29, 11.88], [2.0, 2.29, 14.34], [4.01, 1.14, 15.14], [3.94, 1.16, 17.58], [1.97, -0.1, 18.47], [2.0, 0.0, 20.94], [4.0, 1.19, 21.75], [4.01, 1.19, 24.21], [2.02, 2.36, 25.05], [2.01, 2.35, 27.5], [2.0, 0.02, 28.3], [2.0, 0.02, 30.76], [4.01, 1.18, 31.57], [4.01, 1.17, 34.03], [2.01, 2.33, 34.84], [2.01, 2.32, 37.29], [6.02, 2.32, 2.06], [6.02, 2.31, 4.51], [8.03, 1.15, 5.32], [8.03, 1.14, 7.78], [6.02, -0.02, 8.59], [6.02, -0.03, 11.04], [6.03, 2.28, 11.86], [6.03, 2.28, 14.32], [8.04, 1.12, 15.13], [8.07, 0.97, 17.57], [5.95, 0.06, 18.42], [6.0, 0.05, 20.9], [8.01, 1.16, 21.75], [8.02, 1.18, 24.2], [6.02, 2.36, 25.0], [6.02, 2.35, 27.47], [6.02, 0.03, 28.29], [6.02, 0.02, 30.75], [8.02, 1.18, 31.57], [8.03, 1.17, 34.03], [6.02, 2.33, 34.84], [6.02, 2.32, 37.29], [8.03, 5.79, 2.06], [8.03, 5.78, 4.51], [10.04, 4.62, 5.33], [10.04, 4.62, 7.78], [8.03, 3.46, 8.6], [8.03, 3.45, 11.05], [8.03, 5.77, 11.87], [8.04, 5.75, 14.34], [10.05, 4.6, 15.15], [10.04, 4.54, 17.6], [8.1, 3.23, 18.37], [8.03, 3.45, 20.86], [9.99, 4.64, 21.74], [10.03, 4.65, 24.2], [8.03, 5.82, 25.02], [8.02, 5.82, 27.48], [8.03, 3.5, 28.3], [8.03, 3.5, 30.76], [10.03, 4.65, 31.57], [10.03, 4.64, 34.02], [8.03, 5.8, 34.84], [8.03, 5.8, 37.29], [10.04, 2.32, 2.06], [10.04, 2.31, 4.51], [12.04, 1.15, 5.32], [12.04, 1.14, 7.78], [10.04, -0.02, 8.59], [10.04, -0.02, 11.04], [10.04, 2.29, 11.86], [10.04, 2.29, 14.32], [12.05, 1.14, 15.14], [12.11, 1.21, 17.58], [10.14, 0.06, 18.47], [10.04, 0.04, 20.94], [12.04, 1.19, 21.77], [12.04, 1.19, 24.22], [10.03, 2.34, 25.03], [10.03, 2.34, 27.48], [10.03, 0.03, 28.3], [10.03, 0.02, 30.76], [12.04, 1.18, 31.57], [12.04, 1.17, 34.03], [10.03, 2.33, 34.84], [10.04, 2.32, 37.29], [12.04, 5.79, 2.06], [12.04, 5.78, 4.51], [14.05, 4.62, 5.32], [14.05, 4.62, 7.78], [12.05, 3.46, 8.6], [12.05, 3.45, 11.05], [12.05, 5.76, 11.87], [12.05, 5.77, 14.34], [14.08, 4.6, 15.14], [13.99, 4.72, 17.6], [12.08, 3.47, 18.47], [12.01, 3.49, 20.93], [13.93, 4.73, 21.8], [14.03, 4.68, 24.25], [12.02, 5.83, 25.04], [12.03, 5.82, 27.49], [12.04, 3.5, 28.29], [12.04, 3.49, 30.75], [14.05, 4.66, 31.56], [14.05, 4.65, 34.02], [12.04, 5.8, 34.84], [12.04, 5.8, 37.29], [14.05, 2.32, 2.06], [14.05, 2.31, 4.51], [16.06, 1.15, 5.32], [16.06, 1.14, 7.78], [14.05, -0.02, 8.6], [14.05, -0.03, 11.06], [14.06, 2.29, 11.87], [14.06, 2.28, 14.33], [16.07, 1.11, 15.13], [16.1, 0.9, 17.56], [14.02, -0.03, 18.44], [14.01, 0.02, 20.91], [16.04, 1.17, 21.66], [16.06, 1.21, 24.16], [14.05, 2.35, 25.02], [14.05, 2.34, 27.48], [14.05, 0.03, 28.31], [14.05, 0.02, 30.76], [16.06, 1.18, 31.58], [16.06, 1.17, 34.03], [14.05, 2.33, 34.84], [14.05, 2.32, 37.29], [16.06, 5.79, 2.06], [16.06, 5.78, 4.51], [18.07, 4.62, 5.32], [18.07, 4.62, 7.78], [16.06, 3.45, 8.59], [16.06, 3.44, 11.04], [16.06, 5.76, 11.84], [16.05, 5.77, 14.29], [18.03, 4.6, 15.13], [18.14, 4.75, 17.59], [17.22, 2.48, 19.04], [16.03, 3.67, 21.09], [18.13, 4.71, 21.82], [18.08, 4.68, 24.26], [16.05, 5.83, 25.04], [16.05, 5.82, 27.49], [16.05, 3.5, 28.3], [16.06, 3.5, 30.76], [18.06, 4.65, 31.57], [18.06, 4.65, 34.03], [16.05, 5.8, 34.84], [16.06, 5.8, 37.29], [16.01, 4.53, 18.8]], "top_of_the_easiest_route_A": [[2.01, 0.0, 1.24], [2.01, 0.0, 38.11], [6.02, 0.0, 1.24], [6.02, 0.0, 38.11], [8.03, 3.48, 1.24], [8.03, 3.48, 38.11], [10.04, 0.0, 1.24], [10.04, 0.0, 38.11], [12.04, 3.48, 1.24], [12.04, 3.48, 38.11], [14.05, 0.0, 1.24], [14.05, 0.0, 38.11], [16.06, 3.48, 1.24], [16.06, 3.48, 38.11], [2.01, 2.32, 2.05], [2.01, 2.3, 4.5], [4.01, 1.13, 5.31], [4.01, 1.12, 7.76], [2.01, -0.04, 8.58], [2.01, -0.06, 11.03], [2.01, 2.26, 11.85], [2.0, 2.25, 14.31], [4.01, 1.1, 15.13], [4.01, 1.1, 17.59], [2.02, -0.06, 18.42], [2.09, 0.09, 20.9], [4.08, 1.24, 21.75], [4.02, 1.23, 24.21], [2.01, 2.38, 25.04], [2.01, 2.37, 27.5], [2.01, 0.06, 28.34], [2.01, 0.05, 30.78], [4.02, 1.2, 31.59], [4.02, 1.18, 34.04], [2.01, 2.34, 34.85], [2.01, 2.32, 37.3], [6.02, 2.31, 2.05], [6.02, 2.29, 4.5], [8.03, 1.13, 5.31], [8.03, 1.12, 7.76], [6.02, -0.04, 8.57], [6.02, -0.06, 11.03], [6.02, 2.26, 11.84], [6.02, 2.25, 14.3], [8.03, 1.02, 14.99], [8.03, 0.94, 17.41], [6.01, -0.08, 18.39], [5.93, -0.1, 20.87], [8.03, 0.8, 21.69], [8.02, 1.28, 24.15], [6.01, 2.4, 25.03], [6.03, 2.38, 27.49], [6.05, 0.07, 28.34], [6.04, 0.05, 30.79], [8.04, 1.2, 31.59], [8.03, 1.18, 34.04], [6.02, 2.34, 34.85], [6.02, 2.32, 37.3], [8.03, 5.79, 2.05], [8.03, 5.77, 4.5], [10.03, 4.61, 5.31], [10.03, 4.6, 7.76], [8.03, 3.43, 8.58], [8.03, 3.42, 11.03], [8.03, 5.73, 11.84], [8.03, 5.72, 14.29], [10.05, 4.58, 15.1], [10.06, 4.58, 17.56], [8.03, 3.29, 18.03], [8.03, 4.22, 21.52], [10.28, 4.84, 21.94], [10.1, 4.75, 24.37], [8.03, 5.88, 25.09], [8.03, 5.86, 27.54], [8.03, 3.53, 28.32], [8.03, 3.52, 30.77], [10.03, 4.68, 31.6], [10.03, 4.66, 34.04], [8.02, 5.82, 34.85], [8.03, 5.8, 37.3], [10.04, 2.32, 2.05], [10.04, 2.3, 4.5], [12.04, 1.13, 5.31], [12.04, 1.12, 7.76], [10.04, -0.04, 8.58], [10.04, -0.06, 11.03], [10.04, 2.26, 11.84], [10.04, 2.25, 14.3], [12.04, 1.09, 15.13], [12.05, 1.09, 17.59], [10.05, -0.08, 18.4], [10.11, -0.14, 20.88], [12.03, 1.12, 21.75], [12.04, 1.21, 24.21], [10.05, 2.39, 25.02], [10.03, 2.37, 27.49], [10.04, 0.05, 28.3], [10.03, 0.04, 30.76], [12.04, 1.2, 31.58], [12.04, 1.18, 34.03], [10.04, 2.34, 34.85], [10.04, 2.32, 37.3], [12.04, 5.79, 2.05], [12.04, 5.77, 4.5], [14.05, 4.61, 5.31], [14.05, 4.6, 7.76], [12.04, 3.44, 8.57], [12.04, 3.42, 11.02], [12.05, 5.74, 11.84], [12.05, 5.73, 14.3], [14.04, 4.55, 15.12], [14.03, 4.55, 17.59], [12.03, 3.4, 18.42], [11.98, 3.39, 20.9], [13.93, 4.59, 21.75], [14.04, 4.69, 24.21], [12.1, 5.9, 25.12], [12.07, 5.87, 27.56], [12.02, 3.54, 28.34], [12.03, 3.52, 30.79], [14.04, 4.68, 31.59], [14.05, 4.66, 34.04], [12.04, 5.82, 34.85], [12.04, 5.8, 37.3], [14.05, 2.32, 2.05], [14.05, 2.29, 4.5], [16.06, 1.13, 5.31], [16.06, 1.11, 7.76], [14.05, -0.04, 8.58], [14.04, -0.06, 11.03], [14.04, 2.26, 11.83], [14.04, 2.25, 14.28], [16.05, 1.11, 15.1], [16.03, 1.11, 17.56], [14.06, -0.05, 18.42], [14.09, 0.04, 20.9], [15.84, 1.42, 21.95], [16.0, 1.29, 24.38], [13.98, 2.41, 25.12], [14.02, 2.39, 27.56], [14.05, 0.05, 28.32], [14.05, 0.04, 30.77], [16.06, 1.2, 31.58], [16.06, 1.19, 34.03], [14.05, 2.34, 34.84], [14.05, 2.32, 37.3], [16.06, 5.79, 2.05], [16.06, 5.77, 4.5], [18.06, 4.61, 5.31], [18.06, 4.59, 7.76], [16.06, 3.42, 8.56], [16.06, 3.4, 11.0], [16.06, 5.7, 11.8], [16.06, 5.66, 14.24], [18.07, 4.55, 15.12], [18.07, 4.56, 17.59], [16.06, 3.42, 18.43], [16.02, 3.61, 20.91], [18.11, 4.57, 21.77], [18.07, 4.7, 24.22], [16.05, 5.88, 24.99], [16.06, 5.86, 27.47], [16.05, 3.55, 28.31], [16.05, 3.53, 30.77], [18.06, 4.68, 31.59], [18.06, 4.66, 34.04], [16.06, 5.82, 34.85], [16.06, 5.8, 37.3], [8.03, 2.53, 20.16]]}, "notes_on_the_results": {"doubts": ["The migration barrier in the easiest direction may be too high, as a route that might be lower wasn't finished.", "The migration barrier along [1-10] may be too high, as a route that might be lower wasn't finished.", "The migration barrier along [11-2] may be too high, as a route that might be lower wasn't finished."]}, "run_times": ["search for forms and paths on the learned potential PET-MAD (169 atoms): 2,037 s on 16 vCPUs (Intel Xeon 6975P-C).", "r²SCAN relaxations of forms, paths and saddles in the DFT code, 58 runs (169 atoms): 13 to 207 s each on one H100.", "search for forms and paths on the learned potential PET-MAD, 30 runs (169 to 217 atoms): 3 to 7,614 s each on 8 vCPUs (AMD EPYC 9755).", "r²SCAN single point, with a search for lower electronic states, in the DFT code, 8 runs (168 to 217 atoms): 20 to 51 s each on one H100.", "HSE06 stresses of the perfect crystal, for its lattice, in the DFT code (2 atoms): 14 s on 16 vCPUs (AMD EPYC).", "HSE06 single point, with a search for lower electronic states, in the DFT code, 7 runs (168 to 217 atoms): 61 to 117 s each on one H100.", "r²SCAN electronic permittivity of the perfect crystal (2 atoms): 6 s on 16 vCPUs (AMD EPYC).", "DD-PBE0 stresses of the perfect crystal, for its lattice, in the DFT code (2 atoms): 16 s on 16 vCPUs (AMD EPYC).", "DD-PBE0 single point, with a search for lower electronic states, in the DFT code, 7 runs (168 to 217 atoms): 64 to 125 s each on one H100.", "PBEsol stresses of the perfect crystal, for its lattice, in the DFT code (2 atoms): 4 s on 16 vCPUs (AMD EPYC).", "PBEsol single point, with a search for lower electronic states, in the DFT code, 6 runs (168 to 217 atoms): 18 to 36 s each on one H100.", "r²SCAN band edges of the perfect crystal (2 atoms): 3 s on 16 vCPUs (AMD EPYC).", "HSE06 band edges of the perfect crystal (2 atoms): 5 s on 16 vCPUs (AMD EPYC).", "DD-PBE0 band edges of the perfect crystal (2 atoms): 6 s on 16 vCPUs (AMD EPYC).", "PBEsol band edges of the perfect crystal (2 atoms): 4 s on 16 vCPUs (AMD EPYC).", "r²SCAN relaxations of forms, paths and saddles in the DFT code, 45 runs (217 atoms): 211 to 12,817 s each on 16 vCPUs (AMD EPYC 9755, Intel Xeon 6975P-C, Intel Xeon Platinum 8375C).", "r²SCAN single point, with a search for lower electronic states, in the DFT code (216 atoms): 516 s on 32 vCPUs (Intel Xeon).", "PBEsol single point, with a search for lower electronic states, in the DFT code (216 atoms): 1,852 s on 16 vCPUs (Intel Xeon)."]}